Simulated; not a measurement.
{"formula": "BiInSn2S5", "space_group": "Cmc2_1", "property": "Raman spectrum", "method": {"name": "harmonic modes at Γ, from force constants by displacements in r²SCAN+rVV10, and Born charges and Raman tensors by perturbation theory in r²SCAN, with Placzek's formula for a powder's areas at 532 nm and 300 K, off resonance", "program": "The DFT code, with our own scripts for the modes, their symmetries and their areas", "known_error": "In our tests on 40 insulators, half of 110 measured Raman lines were met within 1.4%, and nine in ten within 7%; the line of largest area was the one that is measured strongest in 8 of 10 crystals (whose spectra we took from memory), and no efficiency was set against a measured one."}, "notes": ["Strongest means of largest area. Widths aren't calculated, and a narrow line may stand taller.", "A mode whose frequency is imaginary or zero has no Raman strength.", "Only a few kinds of bond are examined in naming a mode's motion, so it may also stretch others.", "Polar modes are given at their transverse frequencies, with only the Raman area that is scattered within about 15 cm⁻¹ of those. Their longitudinal and oblique waves scatter at other frequencies, and are left out of the lines, the total and the shares.", "A negative frequency is an imaginary one.", "The vibrations are calculated without spin–orbit coupling, which can shift them with such heavy atoms.", "Stability away from Γ wasn't calculated.", "The remaining notes are on the crystal's structure and ground state.", "Without spin–orbit coupling, the gap in r²SCAN+rVV10 of a compound of Pb, Bi or Po can be far wider than the real one, as it is in PbTe and Bi₂Te₃.", "With spin–orbit coupling a gap in r²SCAN+rVV10 is usually too narrow, so it needn't be nearer the real one than the gap without."], "caution": "Some of these results are doubtful; see the notes after them.", "values": {"lines_allowed_by_symmetry": 51, "strongest_line_cm-1": 204, "strongest_line_percent_of_area": 13, "strongest_line_efficiency_1e-9_per_cm_per_sr": 6600, "total_efficiency_1e-9_per_cm_per_sr": 52000, "lines": [{"frequency_cm-1": -17, "symmetry": "B1", "area_percent_of_strongest": null, "kinetic_energy_and_motion": "Sn 85%"}, {"frequency_cm-1": -6, "symmetry": "A2", "area_percent_of_strongest": null, "kinetic_energy_and_motion": "Sn 95%"}, {"frequency_cm-1": 32, "symmetry": "A1", "area_percent_of_strongest": null, "kinetic_energy_and_motion": "Bi 46%, S 22%, Sn 17%"}, {"frequency_cm-1": 34, "symmetry": "A2", "area_percent_of_strongest": null, "kinetic_energy_and_motion": "Bi 51%, Sn 25%"}, {"frequency_cm-1": 38, "symmetry": "B2", "area_percent_of_strongest": null, "kinetic_energy_and_motion": "Bi 46%, Sn 38%"}, {"frequency_cm-1": 40, "symmetry": "A1", "area_percent_of_strongest": null, "kinetic_energy_and_motion": "In 39%, Sn 27%, S 22%"}, {"frequency_cm-1": 48, "symmetry": "A1", "area_percent_of_strongest": null, "kinetic_energy_and_motion": "Sn 74%, Bi 16%"}, {"frequency_cm-1": 51, "symmetry": "B2", "area_percent_of_strongest": 5, "kinetic_energy_and_motion": "Sn 54%, Bi 25%, S 19%"}, {"frequency_cm-1": 54, "symmetry": "A2", "area_percent_of_strongest": 15, "kinetic_energy_and_motion": "Sn 62%, Bi 19%"}, {"frequency_cm-1": 57, "symmetry": "B1", "area_percent_of_strongest": 31, "kinetic_energy_and_motion": "Sn 59%, Bi 20%"}, {"frequency_cm-1": 59, "symmetry": "A1", "area_percent_of_strongest": 65, "kinetic_energy_and_motion": "Sn 46%, S 24%, In 24%"}, {"frequency_cm-1": 60, "symmetry": "B2", "area_percent_of_strongest": "<1", "kinetic_energy_and_motion": "Sn 78%"}, {"frequency_cm-1": 64, "symmetry": "B2", "area_percent_of_strongest": 3, "kinetic_energy_and_motion": "In 70%, S 23%"}, {"frequency_cm-1": 64, "symmetry": "B1", "area_percent_of_strongest": 3, "kinetic_energy_and_motion": "In 47%, Bi 42%"}, {"frequency_cm-1": 69, "symmetry": "A2", "area_percent_of_strongest": "<1", "kinetic_energy_and_motion": "In 62%, Bi 25%"}, {"frequency_cm-1": 70, "symmetry": "A1", "area_percent_of_strongest": 26, "kinetic_energy_and_motion": "Sn 64%, S 21%"}, {"frequency_cm-1": 77, "symmetry": "B2", "area_percent_of_strongest": 2, "kinetic_energy_and_motion": "Sn 68%, Bi 18%"}, {"frequency_cm-1": 88, "symmetry": "B2", "area_percent_of_strongest": 14, "kinetic_energy_and_motion": "Sn 48%, In 27%, S 22%"}, {"frequency_cm-1": 100, "symmetry": "A1", "area_percent_of_strongest": 33, "kinetic_energy_and_motion": "Sn 63%, S 17%"}, {"frequency_cm-1": 107, "symmetry": "B1", "area_percent_of_strongest": 15, "kinetic_energy_and_motion": "S 80%"}, {"frequency_cm-1": 108, "symmetry": "A1", "area_percent_of_strongest": 5, "kinetic_energy_and_motion": "Bi 37%, Sn 24%, In 20%"}, {"frequency_cm-1": 115, "symmetry": "B2", "area_percent_of_strongest": 7, "kinetic_energy_and_motion": "Bi 38%, S 35%, In 16%"}, {"frequency_cm-1": 125, "symmetry": "A1", "area_percent_of_strongest": 3, "kinetic_energy_and_motion": "S 77%"}, {"frequency_cm-1": 127, "symmetry": "A2", "area_percent_of_strongest": 9, "kinetic_energy_and_motion": "S 96%"}, {"frequency_cm-1": 129, "symmetry": "B2", "area_percent_of_strongest": 5, "kinetic_energy_and_motion": "S 52%, Sn 18%, In 17%"}, {"frequency_cm-1": 159, "symmetry": "B1", "area_percent_of_strongest": 49, "kinetic_energy_and_motion": "S 93%"}, {"frequency_cm-1": 161, "symmetry": "A1", "area_percent_of_strongest": 55, "kinetic_energy_and_motion": "S 67%, Bi 25%"}, {"frequency_cm-1": 169, "symmetry": "A2", "area_percent_of_strongest": "<1", "kinetic_energy_and_motion": "S 89%"}, {"frequency_cm-1": 169, "symmetry": "B2", "area_percent_of_strongest": 11, "kinetic_energy_and_motion": "S 77%"}, {"frequency_cm-1": 173, "symmetry": "A2", "area_percent_of_strongest": 1, "kinetic_energy_and_motion": "S 93%"}, {"frequency_cm-1": 176, "symmetry": "B1", "area_percent_of_strongest": 28, "kinetic_energy_and_motion": "S 91%"}, {"frequency_cm-1": 190, "symmetry": "A1", "area_percent_of_strongest": 16, "kinetic_energy_and_motion": "S 87%"}, {"frequency_cm-1": 193, "symmetry": "B2", "area_percent_of_strongest": 21, "kinetic_energy_and_motion": "S 88%"}, {"frequency_cm-1": 204, "symmetry": "A1", "area_percent_of_strongest": 100, "kinetic_energy_and_motion": "S 80%, Sn 18%"}, {"frequency_cm-1": 211, "symmetry": "A2", "area_percent_of_strongest": "<1", "kinetic_energy_and_motion": "S 100%"}, {"frequency_cm-1": 216, "symmetry": "B1", "area_percent_of_strongest": 51, "kinetic_energy_and_motion": "S 99%"}, {"frequency_cm-1": 218, "symmetry": "B2", "area_percent_of_strongest": 26, "kinetic_energy_and_motion": "S 91%"}, {"frequency_cm-1": 225, "symmetry": "A1", "area_percent_of_strongest": 43, "kinetic_energy_and_motion": "S 97%"}, {"frequency_cm-1": 236, "symmetry": "B2", "area_percent_of_strongest": 5, "kinetic_energy_and_motion": "S 83%"}, {"frequency_cm-1": 247, "symmetry": "B2", "area_percent_of_strongest": 6, "kinetic_energy_and_motion": "S 94%"}, {"frequency_cm-1": 251, "symmetry": "A1", "area_percent_of_strongest": 8, "kinetic_energy_and_motion": "S 89%"}, {"frequency_cm-1": 254, "symmetry": "A1", "area_percent_of_strongest": 25, "kinetic_energy_and_motion": "S 88%"}, {"frequency_cm-1": 259, "symmetry": "B2", "area_percent_of_strongest": 1, "kinetic_energy_and_motion": "S 94%"}, {"frequency_cm-1": 276, "symmetry": "A1", "area_percent_of_strongest": 30, "kinetic_energy_and_motion": "S 86%; stretches In–S"}, {"frequency_cm-1": 278, "symmetry": "B2", "area_percent_of_strongest": 13, "kinetic_energy_and_motion": "S 86%; stretches In–S"}, {"frequency_cm-1": 285, "symmetry": "B2", "area_percent_of_strongest": 8, "kinetic_energy_and_motion": "S 92%; stretches In–S"}, {"frequency_cm-1": 285, "symmetry": "A1", "area_percent_of_strongest": 35, "kinetic_energy_and_motion": "S 90%; stretches In–S"}, {"frequency_cm-1": 300, "symmetry": "B1", "area_percent_of_strongest": 2, "kinetic_energy_and_motion": "S 84%, In 16%; stretches In–S"}, {"frequency_cm-1": 301, "symmetry": "A2", "area_percent_of_strongest": "<1", "kinetic_energy_and_motion": "S 84%, In 16%; stretches In–S"}, {"frequency_cm-1": 334, "symmetry": "A1", "area_percent_of_strongest": 6, "kinetic_energy_and_motion": "S 81%, In 19%; stretches In–S"}, {"frequency_cm-1": 346, "symmetry": "B2", "area_percent_of_strongest": "<1", "kinetic_energy_and_motion": "S 78%, In 22%; stretches In–S"}], "optical_modes_by_where_symmetry_allows_them": {"Raman": "9A2", "Raman and infrared": "17A1 + 8B1 + 17B2"}, "mean_electronic_permittivity": 10.86}, "structure": {"cell": {"a": 3.944, "b": 17.639, "c": 12.888}, "sites": [["Bi", "4a", 0, 0.2023, 0], ["In", "4a", 0, 0.4598, 0.4087], ["Sn", "4a", 0, 0.1331, 0.292], ["Sn", "4a", 0, 0.1327, 0.646], ["S", "4a", 0, 0.0361, 0.0248], ["S", "4a", 0, 0.2875, 0.6574], ["S", "4a", 0, 0.3219, 0.3503], ["S", "4a", 0, 0.3567, 0.0042], ["S", "4a", 0, 0.4682, 0.749]], "relaxed_in": "r²SCAN+rVV10", "starting_structure": "a calculated one from the Alexandria database"}, "ground_state": {"method": "r²SCAN+rVV10", "program": "dft", "energy_above_hull_meV_per_atom": 62, "magnetic_order": "none"}, "notes_on_the_results": {"notes": ["Its lines under 50 cm⁻¹ aren't counted among the strongest, in the shares or in the efficiencies. They lie close to the laser's own line, and their areas go nearly as the inverse square of an unsure frequency. As calculated, and in percent of the strongest line above 50 cm⁻¹, those areas are 36 at 32, 2 at 34, 6 at 38, 64 at 40 and 194 at 48 cm⁻¹.", "In the vibration at 204 cm⁻¹, with the largest move of an atom taken as 0.1 Å, the first-order changes of length include −0.01 to +0.04 Å for In–S (2.42 to 2.55 Å long, and changing most at 2.55), −0.01 to +0.09 Å for Sn–S (2.69 to 2.98 Å long, and changing most at 2.72) and −0.02 to +0.02 Å for Bi–S (2.72 to 2.95 Å long).", "For the three strongest lines above 50 cm⁻¹, the sites with at least 15% of the kinetic energy are: S5 (36%) and S4 (34%) in the A1 line at 204 cm⁻¹; Sn1 (33%) and In (24%) in the A1 line at 59 cm⁻¹; S3 (30%), Bi (25%) and S2 (25%) in the A1 line at 161 cm⁻¹. An element's sites are numbered in the structure's order.", "With a least direct gap of only 1.47 eV in r²SCAN+rVV10, the Raman strengths are rough, and in our test a gap of 1.2 eV gave ZnO the wrong strongest line. They grow fast as a gap narrows, so any error in the gap shows in them, and a laser of 2.33 eV that is near the real gap, or above it, gives other strengths, by resonance.", "The lowest frequency is too near zero to tell whether the crystal would distort, since for such a vibration a real one under 20 cm⁻¹ can't be told from an imaginary one."]}, "run_times": {"this_property": ["r²SCAN+rVV10 finite-difference Γ-point phonons with their ground state (18 atoms, 81 k-points): 8.1 min on 16 vCPUs (Intel Xeon).", "r²SCAN DFPT permittivity and Born charges with their ground state (18 atoms, 81 k-points, further k-points of its own for the field's response): 2.3 min on 16 vCPUs (Intel Xeon).", "r²SCAN DFPT Raman tensors and χ⁽²⁾ with their ground state (18 atoms, 24 k-points, 192-point k-mesh for the density and further k-points of its own for the field's response): 21 min on 16 vCPUs (Intel Xeon).", "Together these used 8.5 vCPU-hours."]}}